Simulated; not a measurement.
{"formula": "RhPtSn4", "space_group": "P4/mmm", "property": "plasma frequency and Fermi velocity", "method": {"name": "r²SCAN", "program": "The DFT code and BoltzTraP2 26.3.1", "known_error": "In our tests on 28 metals, its plasma frequencies missed the measured ones by 13% in the median and were mostly too high, most of all in the magnets Fe and FeSn, at 1.7 and 2.6 times the measured."}, "notes": ["BoltzTraP2 interpolated the bands from 990 irreducible k-points. The sums over the Fermi surface are at 300 K, without spin–orbit coupling. The plasma frequency is Drude's, unscreened. All electrons are taken to have one mean free path λ, which isn't calculated. Correlations that make electrons heavier are left out."], "values": {"plasma_frequency_eV": 5.49, "rms_fermi_velocity_1e5_m_per_s": 9.55, "resistivity_times_mean_free_path_1e-16_ohm_m2": 16.6, "lowest_plasma_frequency_eV": 5.29, "highest_plasma_frequency_eV": 5.6, "resistivity_times_mean_free_path_along_best_axis_1e-16_ohm_m2": 16.2, "resistivity_times_mean_free_path_along_worst_axis_1e-16_ohm_m2": 17.5}, "structure": {"cell": {"a": 4.521, "c": 6.421}, "sites": [["Rh", "1a", 0, 0, 0], ["Pt", "1d", 0.5, 0.5, 0.5], ["Sn", "4i", 0, 0.5, 0.2451]], "relaxed_in": "r²SCAN", "starting_structure": "a calculated one from the Alexandria database"}, "ground_state": {"method": "r²SCAN", "program": "dft", "energy_above_hull_meV_per_atom": 0, "magnetic_order": "none"}, "notes_on_the_results": {"notes": ["The plasma frequency is 5.60 eV in the ab plane and 5.29 along c, with a root mean square of 5.49. On their own k-mesh, these sums have 0.28 states per eV and atom at the Fermi level.", "The resistivity times λ is 16.2 × 10⁻¹⁶ Ω m² in the ab plane and 17.5 along c, with a harmonic mean of 16.6."]}, "run_times": {"this_property": ["r²SCAN single point with band energies, 2 runs (6 atoms, 360 k-points): 13 s (bands at 63 k-points) and 17 s (bands at 160 k-points) on 4 vCPUs (AMD EPYC).", "r²SCAN single point with band energies, 5 runs (6 atoms, 360 k-points): from 8 s (bands at 320 k-points) to 13 s (bands at 990 k-points) on 16 vCPUs (AMD EPYC), summing to 52 s.", "BoltzTraP2, band interpolation and Boltzmann transport, 4 runs (6 atoms): from 16 s (5 bands, 63 irreducible k-points) to 27 s (6 bands, 990 irreducible k-points) on 4 vCPUs (AMD EPYC), summing to 83 s.", "Together these used 21 vCPU-minutes."]}}